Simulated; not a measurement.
{"formula": "BaLaCuTiO6", "space_group": "Pmma", "property": "orbital make-up of the electronic states", "method": {"name": "r²SCAN, with Löwdin's projections of the states", "program": "our DFT code", "known_error": "In our tests on 61 crystals, our DFT code and VASP agreed within 0.05 eV on a centre and 1 point on a share nine times in ten, but another choice of orbitals often changes a share by 10 to 60% of itself, and typically moves a centre by 0.1 eV, or by 0.3 for an early metal's d and 0.7 for a metal's p."}, "notes": ["Our DFT code projects the states on free atoms' orbitals, made orthogonal by Löwdin's method, and our own script averages over energy, so counts and shares are approximate.", "A shell's centre is the mean energy of the middle 80% of its filled states, over all its element's atoms, and its marks are the means around their 10% and 90% points. Its count includes its share of the bonds, so a formally empty shell has one too.", "What a shell has below the lowest energy that is counted, as in the 2s bands of N, O and F, is left out, so its count can be short.", "Energies are from the valence-band top, and states are counted down to −12 eV, or −17 for Ba 5p. A shell may have gaps between its marks, so its centre is a mean and needn't be a level. Weight in a distant band can pull a mark far out, and the centre too.", "The shares of the highest filled and the lowest empty state are means over any states that are degenerate with them. Those within 0.3 eV can differ, since a flatter band nearby can outweigh that state.", "The rest of the states lies in shells that aren't named, such as most elements' outer s, or in no orbital, as between the atoms. Most metals' empty p shells aren't projected on, so their neighbours' counts and shares take in part of that weight.", "The empty d shell of Ba is projected on for the shares, and not for the counts.", "The d shells of Ba and La are wide enough to take in part of the neighbours' states, so their weight in the filled states can be too high.", "The f shell of La is empty in the free atom, so its count is mixed in from other states, and its weight in the filled states depends much on the projection.", "These states are calculated without spin–orbit coupling, which would split Ba 5p.", "The remaining notes are on the crystal's structure and ground state.", "r²SCAN can choose the wrong magnetic order, or give one to a crystal that really has none."], "caution": "The crystal's structure or ground state is in some doubt; see the notes after the results.", "structure": {"cell": {"a": 5.573, "b": 3.926, "c": 22.075}, "sites": [["Ba", "2e", 0.25, 0, 0.0643], ["Ba", "2e", 0.25, 0, 0.805], ["La", "2e", 0.25, 0, 0.3197], ["La", "2e", 0.25, 0, 0.5612], ["Cu", "2f", 0.25, 0.5, 0.4395], ["Cu", "2f", 0.25, 0.5, 0.6822], ["Ti", "2f", 0.25, 0.5, 0.1934], ["Ti", "2f", 0.25, 0.5, 0.9353], ["O", "2b", 0, 0.5, 0], ["O", "2d", 0, 0.5, 0.5], ["O", "2e", 0.25, 0, 0.1958], ["O", "2e", 0.25, 0, 0.4386], ["O", "2e", 0.25, 0, 0.6765], ["O", "2e", 0.25, 0, 0.9353], ["O", "4j", -0.0002, 0.5, 0.6211], ["O", "4j", 0.0006, 0.5, 0.871], ["O", "4j", 0.0147, 0.5, 0.2579]], "relaxed_in": "r²SCAN", "starting_structure": "a calculated one from the Materials Project"}, "values": {"filled_shells": {"Ba 5p": {"electrons_per_atom": 5.9, "centre_eV": -10.52, "lower_mark_eV": -10.9, "upper_mark_eV": -8.3}, "La 5d": {"electrons_per_atom": 1.1, "centre_eV": -2.89, "lower_mark_eV": -5.1, "upper_mark_eV": -1.3}, "La 4f": {"electrons_per_atom": 0.2, "centre_eV": -1.96, "lower_mark_eV": -4.6, "upper_mark_eV": -0.9}, "Cu 3d": {"electrons_per_atom": 8.9, "centre_eV": -3.58, "lower_mark_eV": -5.5, "upper_mark_eV": -1.3}, "Ti 3d": {"electrons_per_atom": 2.0, "centre_eV": -3.57, "lower_mark_eV": -4.9, "upper_mark_eV": -2.0}, "O 2p": {"electrons_per_atom": 5.0, "centre_eV": -2.58, "lower_mark_eV": -5.0, "upper_mark_eV": -0.9}}, "shares_within_0.3_eV_of_the_valence_band_top_percent": {"O 2p": 72, "Cu 3d": 23, "Ti 3d": 1, "the rest": 4}, "shares_within_0.3_eV_of_the_conduction_band_bottom_percent": {"Cu 3d": 50, "O 2p": 40, "Ti 3d": 1, "La 4f": 1, "the rest": 9}, "shares_of_the_highest_filled_state_percent": {"O 2p": 73, "Cu 3d": 23, "the rest": 3}, "shares_of_the_lowest_empty_state_percent": {"Cu 3d": 53, "O 2p": 34, "Ti 3d": 1, "La 4f": 1, "the rest": 11}}, "ground_state": {"method": "r²SCAN", "program": "our DFT code", "energy_above_hull_meV_per_atom": 25, "magnetic_order": "antiferromagnetic"}, "notes_on_the_results": {"notes": ["The highest energy at which Ba 5p holds most of the states is −10.11 eV, and the next band begins 3.20 eV above that.", "The remaining notes are on the crystal's structure and ground state.", "Without a U, the gap in r²SCAN of a compound with moments on an open d shell can be several times too narrow."]}, "run_times": {"this_property": ["Our DFT code, r²SCAN single point with density of states, 2 runs (80 atoms, 96 k-points, 490-point k-mesh for the density of states, spin-polarised): 14 to 17 min each on 16 vCPUs (AMD EPYC).", "Of these, the runs added for the analysis of the shells (methods run: r²SCAN) used 4.6 vCPU-hours.", "Of these, the runs added for the analysis of the band edges (methods run: r²SCAN) used 3.8 vCPU-hours.", "A calculation may also rest on runs that weren't added for it."]}}